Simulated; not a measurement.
{"formula": "CeNiZn", "space_group": "P-62m", "property": "plasma frequency and Fermi velocity", "method": {"name": "r²SCAN", "program": "The DFT code and BoltzTraP2 26.3.1", "known_error": "In our tests on 28 metals, its plasma frequencies missed the measured ones by 13% in the median and were mostly too high, most of all in the magnets Fe and FeSn, at 1.7 and 2.6 times the measured."}, "notes": ["BoltzTraP2 interpolated the bands from 273 irreducible k-points. The sums over the Fermi surface are at 300 K, without spin–orbit coupling. The plasma frequency is Drude's, unscreened. All electrons are taken to have one mean free path λ, which isn't calculated. Correlations that make electrons heavier are left out.", "These are the figures of the magnetic order that is given, and can change much with that order.", "Where Ce's 4f states lie at the Fermi level, their correlation can make the real velocity and plasma frequency far lower.", "The remaining notes are on the crystal's structure and ground state.", "r²SCAN leaves the 4f electron of trivalent Ce at the Fermi level, which can make an insulator a metal. A partly filled 4f shell has several states in r²SCAN, and a calculation can end in one that is up to 0.1 eV per atom above the lowest."], "caution": "The crystal's structure or ground state is in some doubt; see the notes after the results.", "structure": {"cell": {"a": 6.994, "c": 3.826}, "sites": [["Ce", "3f", 0.4177, 0, 0], ["Ni", "1a", 0, 0, 0], ["Ni", "2d", "1/3", "2/3", 0.5], ["Zn", "3g", 0.7676, 0, 0.5]], "relaxed_in": "r²SCAN", "starting_structure": "a calculated one from the Materials Project"}, "values": {"plasma_frequency_eV": 2.73, "rms_fermi_velocity_1e5_m_per_s": 2.21, "resistivity_times_mean_free_path_1e-16_ohm_m2": 16.5, "lowest_plasma_frequency_eV": 2.25, "highest_plasma_frequency_eV": 3.5, "resistivity_times_mean_free_path_along_best_axis_1e-16_ohm_m2": 9.67, "resistivity_times_mean_free_path_along_worst_axis_1e-16_ohm_m2": 25.4, "spin_polarisation_of_current_percent": -41}, "ground_state": {"method": "r²SCAN", "program": "dft", "energy_above_hull_meV_per_atom": 27, "magnetic_order": "ferromagnetic"}, "notes_on_the_results": {"notes": ["The plasma frequency is 2.25 eV in the ab plane and 3.50 along c, with a root mean square of 2.73.", "The resistivity times λ is 25.4 × 10⁻¹⁶ Ω m² in the ab plane and 9.67 along c, with a harmonic mean of 16.5.", "The mean plasma frequency is 1.48 eV for the majority spin and 2.30 eV for the minority spin, which add in squares. In these sums the two spins have 0.64 and 0.42 states per eV and atom, with root-mean-square velocities of 1.54 and 2.96 × 10⁵ m/s. With one relaxation time, the current's spin polarisation is 41%, in favour of the minority spin.", "The remaining notes are on the crystal's structure and ground state.", "DFT often gives a metal weak moments that the real one lacks, so this one's may not be real."]}, "run_times": {"this_property": ["r²SCAN single point with band energies, 5 runs (9 atoms, 637 k-points, spin-polarised): from 84 s (bands at 56 k-points) to 1.9 min (bands at 320 k-points) on 16 vCPUs (AMD EPYC), summing to 8.3 min.", "BoltzTraP2, band interpolation and Boltzmann transport, 3 runs (9 atoms): from 7 s (22 bands, 126 irreducible k-points) to 8 s (22 bands, 273 irreducible k-points) on 4 vCPUs (AMD EPYC), summing to 23 s.", "Together these used 2.2 vCPU-hours."]}}